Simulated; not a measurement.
{"formula": "ZnSnSbP", "space_group": "I2_12_12_1", "property": "refractive index and optical absorption", "method": {"name": "r²SCAN+rVV10 by independent particles, moved to HSE06's gap, without excitons, local fields, phonons or spin–orbit coupling", "program": "dft", "known_error": "In our tests on 54 crystals with direct gaps over 1.2 eV, it missed the refractive index measured below the gap by 3% on average, while Abbe numbers were about a quarter too high, and absorption near the edge was often only half the measured."}, "notes": ["The remaining notes are on the crystal's structure and ground state.", "The ground state's two gaps alone don't show whether spin–orbit coupling has inverted the bands.", "With spin–orbit coupling a gap in r²SCAN+rVV10 is usually too narrow, unless the bands are inverted, so it needn't be nearer the real one than the gap without."], "caution": "Some of these results are doubtful; see the notes after them.", "structure": {"cell": {"a": 5.919, "b": 5.958, "c": 12.005}, "sites": [["Zn", "4c", 0, 0.25, 0.1041], ["Sn", "4c", 0, 0.25, 0.6178], ["Sb", "4a", 0.2104, 0, 0.25], ["P", "4b", 0.25, 0.487, 0]], "relaxed_in": "r²SCAN+rVV10", "starting_structure": "a calculated one from the Open Quantum Materials Database"}, "values": {"refractive_index_at_long_wavelengths": 3.68, "electronic_permittivity": 13.5, "refractive_index_at_589_nm": 4.4, "refractive_index_at_589_nm_by_polarisation": {"along a": 4.31, "along b": 4.39, "along c": 4.52}, "birefringence_at_long_wavelengths": 0.048, "birefringence_at_589_nm": 0.202, "abbe_number": null, "onset_of_direct_absorption_at_1_per_μm_eV": 0.7, "onset_above_band_gap_eV": 0.18, "onset_of_direct_absorption_at_10_per_μm_eV": 1.72, "direct_absorption_at_589_nm_per_μm": 30, "efficiency_of_an_ideal_solar_cell_0.5_μm_thick_by_direct_absorption_percent": 13.8}, "ground_state": {"method": "r²SCAN+rVV10", "program": "dft", "energy_above_hull_meV_per_atom": 56, "magnetic_order": "none"}, "notes_on_the_results": {"notes": ["Every transition is moved up by 0.35 eV, which makes the least direct gap 0.52 eV, as in HSE06. That is also its band gap.", "The transition across r²SCAN+rVV10's least direct gap, at Γ, is allowed: its Kane energy 2|p|²/m is 2.16 eV, as a mean over polarisations (0.00 along a, 6.5 along b and 0.00 along c). Another strong transition lies only 0.11 eV higher, and isn't counted.", "Some polarisation reaches 1 per μm at 0.59 eV, and at 0.83 eV all of them do, a spread of 0.23 eV. By axis, it is first reached at 0.72 eV along a, 0.59 eV along b and 0.83 eV along c. In between, the strongest absorption falls back to 1.7 per μm, at 0.82 eV.", "Up to 8 eV, the mean ε₂, smoothed, has peaks of 12 at 2.2 eV and 20 at 4.4 eV.", "Light of 589 nm lies above the direct gap, so the index there is the real part of a complex one, which we haven't tested and which can change fast with the wavelength. The mean index doesn't rise from 656 nm to 486, where it is 4.34 and 3.57, so it has no Abbe number.", "Sunlight (AM1.5G) offers 66.3 mA/cm² above the band gap of 0.52 eV, of which a film 500 nm thick on a mirror, with no reflection at its front, absorbs 59.0. With only the radiative loss of a perfect absorber with that gap, a film's efficiency would be 13.8%. That is as uncertain as the absorption near the edge.", "The shift exceeds the gap that it corrects, so the strength of the absorption near the edge is uncertain. If p, d or f levels of Sb form a band edge, spin–orbit coupling mixes them, which can shrink the spread between polarisations.", "Spin–orbit coupling, which is left out, narrows the least direct gap by 0.13 eV, and may move the onsets by as much.", "The onsets share the error of HSE06's gap. In our tests on 27 semiconductors to which it gave under 1 eV, HSE06 missed the measured gap by 0.2 eV on average.", "The remaining notes are on the crystal's structure and ground state.", "In r²SCAN+rVV10, a gap as narrow as this crystal's is often half the real one, or less."]}, "run_times": {"this_property": ["HSE06 single point with band energies, 2 runs (8 atoms, 75 k-points): 37 s (bands at 1 k-point) and 37 s (bands at 4 k-points) on 16 vCPUs (AMD EPYC).", "r²SCAN+rVV10 single point with independent-particle optics, 2 runs (8 atoms, 144 k-points): 32 s (1 k-point for the optics, 11 empty bands) and 4.4 min (39 empty bands) on 4 vCPUs (AMD EPYC).", "Together these used 40 vCPU-minutes."]}}